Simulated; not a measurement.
{"material": "amorphous Si₇₆Ca₂₄ oxynitride with 52% N", "nominal_atomic_percent": {"Ca": 10.01, "N": 30.3, "O": 27.97, "Si": 31.71}, "how_its_cells_were_made": "The learned potential PET-MAD-S 1.6 cooled 6 melts of about 99 atoms (starting temperature 3800 to 4300 K) at 83 to 94 K/ps, with its pressure corrected to DFT's, to 45% of their starting temperature, and then to 300 K in a few ps. VASP, in r²SCAN+rVV10 without spin, then relaxed each glass's atoms and volume at 0 K. Springs kept the hot anions from pairing. So fast a quench leaves more disorder than a real glass has, and the composition may really crystallise or unmix.", "cell": "Number 1 of 6. One cell's values scatter about the glass's.", "atoms_in_the_cell": {"Ca": 10, "N": 30, "O": 27, "Si": 31}, "structure": {"method": "A learned potential's quench, last relaxed in r²SCAN+rVV10 by our DFT code.", "cubic_cell_side_angstrom": 10.697, "positions_angstrom": {"Ca": [[3.99, 7.19, 7.27], [9.86, 1.38, 9.93], [1.47, 5.97, 4.67], [3.77, 10.21, 5.22], [6.5, 2.41, 6.16], [2.62, 6.37, 0.92], [5.49, 9.02, 10.58], [6.76, 1.24, 2.46], [2.66, 0.07, 1.22], [7.82, 4.18, 2.0]], "N": [[1.22, 5.37, 9.73], [10.46, 0.2, 4.9], [10.03, 4.34, 1.02], [3.55, 4.94, 8.47], [0.17, 8.64, 8.45], [5.43, 8.71, 8.26], [5.4, 4.75, 2.04], [9.43, 4.93, 3.66], [10.23, 8.0, 5.73], [5.74, 0.18, 6.51], [1.73, 6.59, 7.08], [5.14, 3.25, 9.32], [7.73, 6.6, 5.41], [10.11, 2.48, 6.41], [1.4, 1.4, 2.81], [5.05, 1.95, 0.96], [1.26, 8.54, 0.63], [9.61, 3.85, 9.02], [7.61, 2.28, 10.44], [1.33, 0.13, 9.79], [8.21, 8.22, 7.66], [7.12, 9.72, 1.49], [9.25, 0.2, 7.65], [0.78, 9.28, 3.29], [9.42, 9.71, 10.22], [5.17, 5.56, 4.66], [6.13, 6.08, 7.6], [3.68, 3.23, 3.11], [5.65, 7.6, 2.93], [5.82, 10.38, 3.9]], "O": [[0.56, 6.55, 2.41], [7.38, 4.91, 10.21], [4.45, 9.67, 1.74], [9.81, 5.19, 6.43], [1.66, 9.1, 6.03], [3.1, 6.62, 3.32], [7.87, 9.23, 5.2], [7.4, 6.43, 1.42], [9.61, 0.25, 2.02], [9.44, 8.32, 1.84], [7.54, 4.27, 5.56], [1.11, 3.92, 7.39], [1.78, 1.24, 7.11], [5.21, 4.09, 6.53], [6.25, 3.02, 3.81], [1.25, 4.24, 3.02], [4.26, 8.06, 5.27], [3.6, 10.63, 8.17], [7.97, 1.01, 5.25], [2.63, 2.31, 9.28], [7.11, 7.52, 9.84], [9.48, 6.42, 10.17], [7.16, 3.62, 8.01], [5.79, 0.49, 9.38], [1.94, 2.92, 5.09], [4.8, 6.87, 0.44], [3.25, 4.02, 0.47]], "Si": [[8.76, 5.27, 5.12], [5.93, 1.96, 10.2], [2.31, 0.84, 8.64], [1.13, 2.51, 6.4], [5.25, 10.38, 8.01], [10.57, 4.97, 2.46], [0.36, 8.16, 2.01], [9.26, 9.4, 8.43], [6.81, 10.43, 5.26], [7.92, 3.59, 9.42], [5.45, 4.45, 8.09], [1.91, 5.35, 8.23], [5.09, 4.15, 3.67], [5.72, 6.43, 1.66], [2.04, 2.84, 3.42], [0.78, 7.97, 7.03], [0.38, 9.3, 4.96], [0.16, 0.3, 3.17], [10.38, 5.0, 10.21], [3.51, 3.63, 9.59], [8.5, 7.97, 5.98], [0.54, 9.32, 10.01], [5.82, 9.3, 2.6], [8.75, 9.65, 1.18], [7.94, 6.38, 10.59], [6.72, 7.63, 8.24], [4.37, 3.39, 1.51], [4.49, 7.04, 4.04], [10.05, 3.9, 7.37], [9.41, 0.88, 6.13], [6.39, 5.47, 5.92]]}}, "density": {"method": "The volume that VASP's r²SCAN+rVV10 gave after the learned potential's quench.", "known_error": "It was 4% from the measured density (root mean square) in 45 oxide glasses and dense films.", "g_per_cm3": 2.88}, "thermal_conductivity": {"method": "Calculated by the harmonic theory of Allen and Feldman, in r²SCAN+rVV10 without spin, by our plane-wave PAW DFT code. That relaxed the cell's atoms again at its volume, to 0.003 eV/Å, and found its force constants by perturbation theory, at 500 eV and Γ. They were interpolated to 4×4×4 wavevectors, with the long-ranged forces of the Born charges. A mode's diffusivity sums its couplings to the others by the heat flux, and we gave that sum's delta function a Gaussian's standard deviation of 1.6 meV, which is four spacings of the lower half of the modes. The modes have Bose–Einstein statistics, and the structure is frozen at every temperature. Anharmonicity, the long free paths of sound waves, any electrons' heat and a film's interfaces are left out.", "known_error": "It usually reads low, and it failed its check on films. For about 55 bulk oxide glasses at room temperature, it gave a median 0.8 of the measured value, and 0.65 to 1.1 for eight in ten. About a quarter of those were measured as diffusivities, which we multiplied by our own heat capacities. For 19 oxide and nitride films the median was 0.8 too, but that range was 0.5 to 1.6, and it predicted the changes between one laboratory's films no better than assuming none. In–Zn and In–Ga–Zn oxides read 0.45 to 0.75, and no oxide of Hf or Zr could be checked. Other temperatures are nearly unchecked, and the cold values can be much lower still, as Si₃N₄'s was at 100 K.", "at_300_k_w_per_m_k": 1.07, "along_x_y_and_z_at_300_k_w_per_m_k": [0.949, 1.03, 1.23], "by_temperature_w_per_m_k": {"100 K": 0.457, "150 K": 0.685, "200 K": 0.854, "250 K": 0.977, "300 K": 1.07, "400 K": 1.19, "500 K": 1.27, "600 K": 1.32}}, "dielectric_response": {"method": "Perturbation theory in r²SCAN+rVV10 by our DFT code, on a shifted 2×2×2 mesh, with the ions' part from the harmonic modes at Γ. One soft mode can dominate that part in a cell.", "known_error": "These weren't themselves checked against measurements. In 356 oxide cells both constants were a median 2% above those of a method in VASP, whose static constant erred by about 25% against measured oxides. That one was 1.6 to 1.8 times too high for five of nine films with much La or Zr, and only 0.4 to 0.6 of the four highest measured constants, those of Nb₂O₅, SrTa₂O₆, LaLuO₃ and a bismuth borate.", "electronic_dielectric_constant": 3.34, "static_dielectric_constant": 10.3, "mean_born_charges_e": {"Ca": 2.39, "N": -2.32, "O": -1.97, "Si": 3.2}}, "run_times": ["r²SCAN+rVV10 relaxation, perturbation theory with a field and Allen–Feldman sums in our DFT code (98 atoms): 402 s on 16 vCPUs (AMD EPYC)."]}